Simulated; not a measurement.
{"formula": "BiSF", "space_group": "P3m1", "property": "spin–orbit splittings at the band edges", "method": {"name": "r²SCAN with spin–orbit coupling", "program": "dft", "known_error": "In our tests on 11 semiconductors with no atom heavier than tellurium, r²SCAN's split-off energies were typically 5% under the measured ones (in Carrier and Wei, arXiv:cond-mat/0403409), while its gaps are usually too narrow, and its spin splittings have had only one test against measurement (Sakano et al., arXiv:1205.3005)."}, "notes": ["The bands, and so the gap, were made self-consistent with spin–orbit coupling, with no atom moved.", "Coordinates of k are in the reciprocal axes of the conventional cell.", "The remaining notes are on the crystal's structure and ground state.", "Without spin–orbit coupling, the gap in r²SCAN+rVV10 of a compound of Pb, Bi or Po can be far wider than the real one, as it is in PbTe and Bi₂Te₃.", "With spin–orbit coupling a gap in r²SCAN+rVV10 is usually too narrow, so it needn't be nearer the real one than the gap without."], "caution": "The crystal's structure or ground state is in some doubt; see the notes after the results.", "values": {"r²SCAN_gap_without_the_coupling_eV": 1.79, "r²SCAN_gap_with_the_coupling_eV": 1.2, "valence_top_at": "near k = (0.06, 0.01, 0.5)", "conduction_bottom_at": "near k = (0.01, 0.03, 0.5)", "valence_spin_splitting_meV": 25, "conduction_spin_splitting_meV": 220, "conduction_spin_splitting_coefficient_α_eV_Å": 1.7}, "structure": {"cell": {"a": 4.012, "c": 4.305}, "sites": [["Bi", "1a", 0, 0, 0], ["S", "1b", "1/3", "2/3", 0.3455], ["F", "1c", "2/3", "1/3", 0.8399]], "relaxed_in": "r²SCAN+rVV10", "starting_structure": "a calculated one from the Alexandria database"}, "ground_state": {"method": "r²SCAN+rVV10", "program": "dft", "energy_above_hull_meV_per_atom": 73, "magnetic_order": "none"}, "notes_on_the_results": {"notes": ["Without the coupling, neither edge is a threefold level that lies clear of the other bands, so no split-off energy is given.", "Spins at the valence edge: the band's two branches lie 25 meV apart. The edge lies 0.120 Å⁻¹ from A, where time reversal makes them meet, and 74 meV higher than the band there. That is more than the splitting, so the edge has been moved by something else, and no linear coefficient describes it. Close to A the band's branches part by 2αk, with α of 0.16 eV Å across [0 0 1] and next to nothing along it, which doesn't count as the edge's.", "Spins at the conduction edge: the band's two branches lie 221 meV apart. The edge lies 0.070 Å⁻¹ from A, where time reversal makes them meet, and 64 meV lower than the band there. Near A they part by 2αk, with a linear coefficient α of 1.72 eV Å across [0 0 1] and next to nothing along it. The spins circle round the point at right angles to k, in Rashba's pattern. Their component along any one axis makes up at most 50% of their squared length, with each direction of k weighted by its splitting squared. Rashba's pattern makes up 100% of the spins' squared length, with the same weights.", "The remaining notes are on the crystal's structure and ground state.", "The crystal's relaxation moved far from the starting structure."]}, "run_times": {"this_property": ["r²SCAN single point, 2 runs (3 atoms): 4 s (144 k-points) and 14 s (9×9×9 k-mesh) on 4 vCPUs.", "r²SCAN single point with band energies, 2 runs (3 atoms, 144 k-points): 4 s (bands at 19 k-points) and 7 s (bands at 128 k-points) on 4 vCPUs.", "r²SCAN+SOC single point with band energies (3 atoms, 144 k-points, with a search for the band edges over many further k-points): 16 s on 4 vCPUs (Intel Xeon).", "Together these used 3.0 vCPU-minutes."]}}